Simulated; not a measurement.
{"formula": "Cs2MgNiCl6", "space_group": "P-3m1", "property": "band gap", "method": {"name": "HSE06, without phonons or spin–orbit coupling", "program": "dft", "known_error": "In our tests on 44 magnetic insulators of 3d metals, HSE06 missed the measured gap, mostly an edge of absorption, by 0.7 eV on average, and was usually too wide."}, "notes": ["Whether the gap is direct is judged in the zone of the magnetic cell, which is twice as large as the crystal's primitive cell and folds its bands.", "Excitations within a partly filled d shell can absorb light far below this gap.", "The remaining notes are on the crystal's structure and ground state.", "r²SCAN+U+rVV10 can choose the wrong magnetic order, or give one to a crystal that really has none."], "values": {"band_gap_eV": 4.52, "gap_type": "indirect", "least_direct_gap_eV": 4.57, "sizes_of_the_largest_moments_within_atomic_spheres_μB": {"Ni": 1.69}}, "structure": {"cell": {"a": 7.156, "c": 5.998}, "sites": [["Cs", "2d", "1/3", "2/3", 0.2516], ["Mg", "1a", 0, 0, 0], ["Ni", "1b", 0, 0, 0.5], ["Cl", "6i", 0.1566, 0.8434, 0.7425]], "relaxed_in": "r²SCAN+U+rVV10 (U = 2.4 eV on Ni)", "starting_structure": "a calculated one, made by putting other elements into a structure from the Materials Project or the Crystallography Open Database and relaxing it with the learned potential PET-OMat"}, "ground_state": {"method": "r²SCAN+U+rVV10", "program": "dft", "energy_above_hull_meV_per_atom": 0, "band_gap_eV": 3.45, "magnetic_order": "antiferromagnetic"}, "run_times": {"this_property": ["HSE06 single point with band energies (20 atoms, 18 k-points, bands at 8 k-points, spin-polarised): 48 s on 16 vCPUs (AMD EPYC)."]}}